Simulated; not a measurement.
{"formula": "C12H18N4Se2", "space_group": "C2/c", "property": "relaxed structure and formation energy", "method": {"name": "r²SCAN+rVV10", "program": "dft", "known_error": "On molecular and organic crystals with hydrogen in our tests, none with a Hubbard U, it put 14 formation energies 0.1 eV per atom below their measured enthalpies, and made volumes 5% too small, on average. Its competing phases and elements may have used any of our builds. Put on one zero, their energies agreed within 0.13 meV per atom in nine of ten, but about one magnetic run in fifty ended in another state."}, "notes": ["The hull is built from a list of measured and predicted phases of these elements, in the same method. Most of those were relaxed by a learned potential and then loosely by DFT, which in a few left the potential's cell as it was.", "The formation energy leaves out zero-point energy, which matters with so much hydrogen.", "The cohesive energy is relative to free atoms, and not to free molecules.", "An organic compound can lie far above the hull and still keep, since its bonds change only over high barriers.", "The groups are judged by their atoms' distances, and leave out bonds to metals.", "A label such as C1 counts that element's sites, in the structure's order.", "The formation energy is relative to graphite, H₂ molecules, N₂ molecules and trigonal Se.", "Our list of phases has no other structure of this formula, so none was compared.", "In a crystal of molecules, the gap in r²SCAN+rVV10 was typically 35 to 45% narrower than by G₀W₀ in our tests."], "values": {"formation_energy_eV_per_atom": -0.068, "energy_above_hull_meV_per_atom": 154, "cohesive_energy_eV_per_atom": 4.49, "band_gap_eV": 3.23, "gap_is_direct": false, "least_direct_gap_eV": 3.46, "density_g_per_cm3": 1.87, "volume_Å3_per_atom": 9.3, "magnetic_order": "none", "covalent_groups_of_non_metals_per_formula_unit": {"C12H18N4Se2": 1}, "dimensions_of_bonding": 0, "is_polar": false, "nearest_neighbours_Å": {"C–H": 1.08, "C–N": 1.36, "C–Se": 1.84}, "neighbours": {"C1": "3 H at 1.09 Å and 1 N at 1.45 Å", "C2": "2 H at 1.09 Å (108° apart), 1 N at 1.46 Å and 1 C at 1.52 Å (N–C–C 113°)", "C3": "2 H at 1.09 and 1.10 Å (106° apart) and 2 C at 1.52 Å (C–C–C 113°)", "C4": "2 N at 1.36 Å (106° apart) and 1 Se at 1.84 Å", "C5 and C6": "1 H at 1.08 Å, 1 C at 1.36 Å and 1 N at 1.38 Å (C–C–N 107°)", "H1, H2, H3, H4, H5, H6, H7, H8 and H9": "1 C at 1.08 to 1.10 Å", "N1 and N2": "3 C at 1.36 to 1.46 Å", "Se": "1 C at 1.84 Å"}, "lowest_mixture_of_other_formulas": [{"formula": "NH3", "space_group": "P2_13", "share_of_atoms": 0.356, "formation_energy_eV_per_atom": -0.365, "structure_is_from": "the Materials Project"}, {"formula": "C", "share_of_atoms": 0.297}, {"formula": "CH4", "space_group": "I-43m", "share_of_atoms": 0.181, "formation_energy_eV_per_atom": -0.258, "structure_is_from": "the Materials Project"}, {"formula": "(NH4)2Se5", "space_group": "P2_1/c", "share_of_atoms": 0.167, "formation_energy_eV_per_atom": -0.278, "structure_is_by_analogy": true}], "energy_above_that_mixture_meV_per_atom": 154}, "structure": {"cell": {"a": 11.343, "b": 8.747, "c": 14.084, "beta": 106.63}, "sites": [["C", "8f", 0.0406, 0.131, 0.1206], ["C", "8f", 0.0499, 0.4309, 0.6374], ["C", "8f", 0.0616, 0.4914, 0.5392], ["C", "8f", 0.078, 0.1491, 0.6306], ["C", "8f", 0.1129, 0.2286, 0.8768], ["C", "8f", 0.115, 0.0737, 0.8812], ["H", "8f", 0.0161, 0.4989, 0.8374], ["H", "8f", 0.0421, 0.2011, 0.4024], ["H", "8f", 0.0936, 0.1414, 0.0674], ["H", "8f", 0.0986, 0.1671, 0.1934], ["H", "8f", 0.1082, 0.3978, 0.0537], ["H", "8f", 0.1227, 0.4159, 0.5128], ["H", "8f", 0.1385, 0.4349, 0.6943], ["H", "8f", 0.1831, 0.3118, 0.8766], ["H", "8f", 0.1873, -0.0085, 0.8864], ["N", "8f", 0.0024, 0.0265, 0.623], ["N", "8f", 0.0062, 0.2736, 0.6302], ["Se", "8f", 0.2431, 0.145, 0.6405]], "relaxed_in": "r²SCAN+rVV10", "before_relaxation": {"source": "a measured one from the Crystallography Open Database", "space_group": "C2/c", "cell": {"a": 11.551, "b": 8.868, "c": 14.669, "beta": 107.57}, "sites": [["C", "8f", 0.043, 0.1211, 0.1244], ["C", "8f", 0.0535, 0.4349, 0.6326], ["C", "8f", 0.062, 0.4931, 0.5377], ["C", "8f", 0.0803, 0.1559, 0.6313], ["C", "8f", 0.1067, 0.2346, 0.8784], ["C", "8f", 0.1089, 0.0849, 0.8803], ["H", "8f", 0.0013, 0.4994, 0.8463], ["H", "8f", 0.0279, 0.1839, 0.3951], ["H", "8f", 0.0892, 0.1331, 0.0804], ["H", "8f", 0.0918, 0.1497, 0.1874], ["H", "8f", 0.101, 0.4088, 0.0474], ["H", "8f", 0.1125, 0.4252, 0.5143], ["H", "8f", 0.133, 0.4418, 0.6797], ["H", "8f", 0.172, 0.2979, 0.8815], ["H", "8f", 0.1759, 0.0242, 0.8845], ["N", "8f", 0.0063, 0.0359, 0.6251], ["N", "8f", 0.0107, 0.2791, 0.629], ["Se", "8f", 0.2435, 0.1509, 0.6415]]}}, "measured": ["Measured at 291 K: a = 11.551 Å, b = 8.868 Å, c = 14.669 Å and β = 107.57° (Bhabak et al., Organic & biomolecular chemistry, 2011; COD 7152036). The relaxed volume is 6.5% smaller. In the measured cell, the relaxed fractional coordinates put every atom but H within 0.12 Å of its measured place, and every H within 0.32 Å. A measured place of H is often rough, above all where it was found with X-rays, which hardly see H and put it too near the atom that it is bonded to."], "notes_on_the_results": {"notes": ["DFT reaches this structure both by itself and after a learned potential has taken the relaxation's first steps. No distortion of lower symmetry was looked for, except any that an order of spins or orbitals brings, so the crystal may be unstable against one.", "Its volume ends 7% smaller than in the measured structure from which it began. The calculation leaves out thermal and zero-point expansion.", "The strongest bonds, judged by their lengths, form separate C₁₂H₁₈N₄Se₂ groups, and the shortest contact between those is H–H at 2.26 Å. Between atoms other than H it is C–N at 3.36 Å.", "No moments survive from a start with parallel spins.", "The band gap is indirect, from Γ to the zone-boundary point k = (1, 0, 0). The least direct gap lies at a point near k = (1, 0.14, 0). Here k is in the reciprocal axes of the conventional cell."]}, "run_times": {"relaxation_and_ground_state": ["The learned potential PET-MAD, first guess at the structure, which DFT may not use (72 atoms): 27 s on 4 vCPUs (Intel Xeon).", "r²SCAN+rVV10 single point, 2 runs (72 atoms, 16 k-points, spin-polarised): 10 to 13 s each on 16 vCPUs (AMD EPYC).", "r²SCAN+rVV10 relaxation, 4 runs (72 atoms): from 12 s (15 k-points, 7 steps) to 29 s (16 k-points, 10 steps) on 16 vCPUs, summing to 84 s.", "r²SCAN+rVV10 single point with band energies, 3 runs (72 atoms, 16 k-points): from 9 s (bands at 8 k-points) to 63 s (bands at 58 k-points) on 16 vCPUs, summing to 93 s.", "Together these used 55 vCPU-minutes."]}}